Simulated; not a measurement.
{"formula": "Rb2Zn2AsP", "space_group": "P-6m2", "property": "point defect", "of": {"defect": "Al on Zn's site", "site": ["Zn", "1f", "2/3", "1/3", 0.5]}, "method": {"name": "HSE06 supercell at one k-point, with the atoms held where r²SCAN+rVV10 left them after a search in PBEsol, and corrected for its size", "program": "VASP 6.6.1, with our DFT code for the band gap and the permittivities, our DFT code for the step to the valence-band top, and pydefect 0.10.1 for the correction", "known_error": "Twenty donors' levels were 0.13 eV from measured ones on average, but the eight deeper than 0.1 eV were 0.3 off and the worst 1.2. Any check of this hybrid's levels against measurement, here or in the notes, used r²SCAN's step from the supercell's highest filled level to the valence-band top. None was repeated with the hybrid's own step, which is used here. That step is calculated in our DFT code, and is taken to be the same in VASP."}, "notes": ["Charges from +1 to −1 were calculated, in a supercell of 54 atoms whose images lie 10.8 Å apart. There, at one mean-value k-point, away from Γ, VASP relaxed twelve defect structures with PBEsol, and then, with r²SCAN+rVV10, the best at each charge that the defect held. A relaxation stops, often at its first step in the second functional, once it is predicted to gain under 4 meV more in the first or 8 meV in the second, and that gain is counted. One that runs out of steps may have up to 50 meV left. The size correction (after Kumagai and Oba) uses a static permittivity of 6.7 to 13.0 by axis. Of two sites it is on the one that is lowest at a charge of +1, by 0.00 eV in PBEsol. Its other charges were started only there, and on another site its levels may differ.", "Only the nearest neighbours are listed, so longer bonds may be left out."], "caution": "The crystal's structure or ground state is in some doubt; see the notes after the results.", "structure": {"cell": {"a": 4.144, "c": 10.777}, "sites": [["Rb", "2g", 0, 0, 0.2472], ["Zn", "1c", "1/3", "2/3", 0], ["Zn", "1f", "2/3", "1/3", 0.5], ["As", "1d", "1/3", "2/3", 0.5], ["P", "1e", "2/3", "1/3", 0]], "relaxed_in": "r²SCAN+rVV10", "starting_structure": "a calculated one from the Open Quantum Materials Database"}, "values": {"host_band_gap_eV": 1.18, "stable_charges": [1, 0], "transition_levels": [{"charges": "+1/0", "above_valence_band_eV": 1.03, "below_conduction_band_eV": 0.15}]}, "ground_state": {"method": "r²SCAN+rVV10", "program": "our DFT code", "energy_above_hull_meV_per_atom": 7, "magnetic_order": "none"}, "notes_on_the_results": {"notes": ["VASP then ran HSE06 on three of the defect's structures and on the perfect cell, with the atoms held. Those are the states that were stable in r²SCAN or might become so, and the hybrid hasn't tested any other charge. The valence-band top is the perfect cell's highest level, moved by HSE06's own step from its k-point to the true top, and the gap of 1.2 eV is HSE06's by our DFT code. The step from the perfect cell's highest filled level to the valence-band top is 0.30 eV, by two HSE06 runs in our DFT code on r²SCAN+rVV10's structures: the perfect supercell at its one k-point, and the crystal's own cell on a k-mesh. Having only one k-point shifts that level, usually downwards through the exact exchange, and counting the step from it cancels that error.", "As the Fermi level rises through the gap, the defect's charge goes from +1 to 0. (+1/0) lies 1.03 eV above the valence-band top and 0.15 eV below the conduction-band bottom. No negative state was found to be stable in the gap (though the crossing (0/−1) lies only 0.45 eV inside the conduction band).", "Counting from the valence-band top, the study from r²SCAN+rVV10's energies, in the same gap, has (+1/0) at 0.93 eV.", "At a charge of +1, it has 3 As at 2.40 Å, where Zn had 3 As at 2.39 Å. At a charge of 0, with one unpaired electron, it has 3 As at 2.44 Å, where Zn had 3 As at 2.39 Å, and lies 0.3 Å off the site.", "The remaining notes are on the crystal's structure and ground state.", "At its size, the gap in r²SCAN+rVV10 is typically 20 to 40% too narrow, by our tests, and can be under half the real one."]}, "run_times": {"this_property": ["Our DFT code, r²SCAN single point, 2 runs (6 atoms): 12 s (324 k-points) and 13 s (108 k-points) on 4 vCPUs (Intel Xeon).", "Our DFT code, r²SCAN single point with band energies, 3 runs (6 atoms): from 11 s (192 k-points, bands at 3 k-points) to 33 s (192 k-points, bands at 87 k-points) on 4 vCPUs (Intel Xeon), summing to 56 s.", "Our DFT code, HSE06 single point with band energies (6 atoms, 147 k-points, bands at 1 k-point): 38 s on 16 vCPUs (Intel Xeon).", "Our DFT code, r²SCAN DFPT Γ-point phonons, permittivity and Born charges with their ground state (6 atoms, 192 k-points, 3,200-point k-mesh for the density and further k-points of its own for the field's response): 1.7 min on 16 vCPUs (Intel Xeon).", "pydefect, finite-size charge corrections, 17 runs: 2 to 4 s each on 4 vCPUs, summing to 40 s.", "Our DFT code, HSE06 single point of the perfect supercell for the step to the valence-band top (54 atoms, 1 k-point): 23 s on 16 vCPUs (Intel Xeon).", "Our DFT code, HSE06 single point with band edges for the step to the valence-band top (6 atoms, 147 k-points): 13 s on 16 vCPUs (Intel Xeon).", "Its runs, timed or not, include those on the perfect crystal, and the semilocal search for the defect's structures."]}}